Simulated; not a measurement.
{"formula": "Co3GaAl2", "space_group": "P4/mmm", "property": "altermagnetism and spin splitting", "method": {"name": "r²SCAN", "program": "dft", "known_error": "Its classing of a given order agreed with a second analysis for all 137 antiferromagnets in our tests, so it is as sure as the calculated order and structure."}, "notes": ["The remaining notes are on the crystal's structure and ground state.", "r²SCAN can give a metal moments that are too large, or that the real one lacks, and can choose the wrong order."], "caution": "The crystal's structure or ground state is in some doubt; see the notes after the results.", "values": {"is_altermagnet": false, "largest_spin_moment_within_a_sphere_μB": 0.7}, "structure": {"cell": {"a": 2.858, "c": 8.432}, "sites": [["Co", "1a", 0, 0, 0], ["Co", "2g", 0, 0, 0.3333], ["Ga", "1d", 0.5, 0.5, 0.5], ["Al", "2h", 0.5, 0.5, 0.1656]], "relaxed_in": "r²SCAN", "starting_structure": "a calculated one from the Alexandria database"}, "ground_state": {"method": "r²SCAN", "program": "dft", "energy_above_hull_meV_per_atom": 0, "magnetic_order": "antiferromagnetic"}, "notes_on_the_results": {"notes": ["In the calculated order, spins are opposed in all of the Co1–Co2 pairs at 2.81 Å and in all of the Co2–Co2 pairs at 2.81 Å. An element's sites are numbered as they come in the structure. The real crystal's pattern can be another.", "It isn't an altermagnet, since a translation takes one spin's atoms to the other's, which makes the two spins' bands the same at every k-point. None of the orders that were searched is one.", "The remaining notes are on the crystal's structure and ground state.", "In its magnetic order, a distortion strains the crystal by up to 1.6%, which is averaged out in the structure that is given."]}}